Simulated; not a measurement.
{"formula": "CaAgSb", "space_group": "Pnma", "property": "spin–orbit splittings at the band edges", "method": {"name": "r²SCAN with spin–orbit coupling", "program": "dft", "known_error": "In our tests on 11 semiconductors with no atom heavier than tellurium, r²SCAN's split-off energies were typically 5% under the measured ones (in Carrier and Wei, arXiv:cond-mat/0403409), while its gaps are usually too narrow, and its spin splittings have had only one test against measurement (Sakano et al., arXiv:1205.3005)."}, "notes": ["The bands, and so the gap, were made self-consistent with spin–orbit coupling, with no atom moved.", "The crystal has an inversion, which with time reversal keeps every level twofold, so no band's spins are split.", "Coordinates of k are in the reciprocal axes of the conventional cell.", "The remaining notes are on the crystal's structure and ground state.", "A real form can lie above another if it is made at high pressure or temperature. DFT can also misrank two forms, as r²SCAN puts rutile above anatase, and hcp Co above bcc."], "caution": "Some of these results are doubtful; see the notes after them.", "values": {"r²SCAN_gap_without_the_coupling_eV": 0.18, "r²SCAN_gap_with_the_coupling_eV": 0.11, "valence_top_at": "Γ", "conduction_bottom_at": "zone-boundary point k = (0, 0.5, 0.5)", "valence_spin_splitting_meV": 0, "valence_spin_splitting_coefficient_α_eV_Å": 0, "conduction_spin_splitting_meV": 0, "conduction_spin_splitting_coefficient_α_eV_Å": 0}, "structure": {"cell": {"a": 7.713, "b": 4.586, "c": 8.47}, "sites": [["Ca", "4c", 0.0223, 0.25, 0.1932], ["Ag", "4c", 0.1382, 0.25, 0.5634], ["Sb", "4c", 0.2566, 0.25, 0.8847]], "relaxed_in": "r²SCAN", "starting_structure": "a measured one from the Crystallography Open Database"}, "ground_state": {"method": "r²SCAN", "program": "dft", "energy_above_hull_meV_per_atom": 7, "magnetic_order": "none"}, "notes_on_the_results": {"notes": ["In so narrow a gap the coupling may have inverted the bands, which this calculation doesn't check.", "Without the coupling, the valence edge at Γ has three levels within 748 meV. With it, the second pair of levels there lies 403 meV lower than the first, and the third 916 meV lower. The closest fit to one threefold level has a split-off energy of 447 meV. That doesn't count as a value, since levels so far apart may be unrelated, and fit by chance.", "Without the coupling, the conduction edge isn't a threefold level that lies clear of the other bands, so it gets no split-off energy.", "The remaining notes are on the crystal's structure and ground state.", "The crystal lies 7 meV per atom above another structure of this formula, one built by analogy with a form of CaAgAs, in space group P-62m.", "In r²SCAN, a gap as narrow as this crystal's is often half the real one, or less."]}, "run_times": {"this_property": ["r²SCAN+SOC single point with band energies (12 atoms, 54 k-points, with a search for the band edges over many further k-points): 19 s on 16 vCPUs (AMD EPYC)."]}}